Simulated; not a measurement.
{"formula": "CaMoF5", "space_group": "C2/c", "property": "magnetic ground state among collinear orders", "method": {"name": "r²SCAN+U (U = 2.7 eV on Mo)", "program": "dft", "known_error": "On oxides and halides with a U in our tests, it told rightly whether a magnet has a net moment or is an antiferromagnet in 158 of 184, missed measured ordered moments by 0.3 μB on average, and gave an order to 10 of 11 that really have none. Its competing phases and elements may have used one too. Put on one zero, their energies agreed within 0.13 meV per atom in nine of ten, but about one magnetic run in fifty ended in another state."}, "notes": ["The moments are spins alone, and a site's is that within a sphere whose radius is about 0.4 of its atom's shortest bond. That holds only a third to three quarters of a 4d or 5d ion's spin.", "A label such as F1 counts that element's sites, in the structure's order.", "The gap in r²SCAN+U may be too narrow, but a U on Mo or W can also open a gap in a crystal that is really a metal."], "caution": "Some of these results are doubtful; see the notes after them.", "structure": {"cell": {"a": 9.272, "b": 6.746, "c": 7.821, "beta": 114.61}, "sites": [["Ca", "4e", 0, 0.4625, 0.25], ["Mo", "4a", 0, 0, 0], ["F", "4e", 0, 0.1056, 0.25], ["F", "8f", 0.0108, 0.3035, 0.9684], ["F", "8f", 0.2399, 0.0263, 0.6253]], "relaxed_in": "r²SCAN+U (U = 2.7 eV on Mo)", "starting_structure": "a calculated one from the Alexandria database"}, "values": {"magnetic_order": "ferromagnetic", "kind_of_order_is_decided_in_this_method": false, "net_moment_μB_per_formula_unit": 3.0, "magnetisation_T": 0.31, "site_moments_μB": {"Mo": 1.71, "F1": 0.04, "F3": 0.04}, "list_of_orders": [{"order": "spins opposed in all of the Mo–Mo pairs at 3.91 Å and all at 5.73 Å", "energy_meV_per_magnetic_atom": -0.1}, {"order": "spins opposed in all of the Mo–Mo pairs at 3.91 Å and none at 5.73 Å", "energy_meV_per_magnetic_atom": -0.1}, {"order": "spins opposed in all of the Mo–Mo pairs at 3.91 Å and half at 5.73 Å", "energy_meV_per_magnetic_atom": -0.1}, {"order": "spins opposed in half of the Mo–Mo pairs at 3.91 Å and none at 5.73 Å", "energy_meV_per_magnetic_atom": -0.1}, {"order": "parallel spins", "energy_meV_per_magnetic_atom": 0}]}, "ground_state": {"method": "r²SCAN+U", "program": "dft", "energy_above_hull_meV_per_atom": 32}, "notes_on_the_results": {"notes": ["By their coarse meshes of k-points, the list's energies can be several meV off.", "The lowest orders that were compared lie within 1 meV per magnetic atom of each other, so in this method the crystal would order only below about 10 K, if at all, unless other pairs of spins couple more strongly.", "The magnetic order is undecided, since the lowest states are too close to rank with confidence. One of them has opposed spins and no net moment, and the values are for another.", "No state is clearly lower than this one, of those found from nine collinear starts. The list's distances and energies, per Mo, are from rougher runs with fewer k-points, on the structure relaxed from parallel spins. With the two compared states relaxed and with the full k-points, the lowest of them lies 0.1 meV per Mo below this state, which is too little to count. The gap depends on the order: in r²SCAN+U and on the same k-points, another state, with opposed spins and no net moment, has a gap that is 0.44 eV wider. The list leaves out further states, from 0.0 up."]}}